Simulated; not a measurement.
{"formula": "ScPd2Sb", "space_group": "Pmmn", "property": "optical response and colour of a metal", "method": {"name": "r²SCAN", "program": "dft", "known_error": "In our tests on 21 metals, its reflectance near 633 nm missed the measured one by 4 percentage points in the median, but by 19 to 28 in copper, TiN and AuAl₂, and in an earlier test by 38 in VN."}, "notes": ["The spectrum is that of independent particles, without local fields or spin–orbit coupling. The free electrons' damping isn't calculated, but taken as 0.1 eV. The transitions between bands are smeared by 0.1 eV, and their lifetimes, which would smooth peaks and dips, are left out.", "A reflectance is a flat surface's at normal incidence, and the colour is that of its mirror reflection in daylight. They and ε are means over polarisations. The film is free-standing and has that mean ε, and the sunlight is AM1.5G. The sphere is far smaller than the wavelength, and a value for a range is a mean over photon energy.", "The lowest plasmon is taken as the first energy at which ε₁ rises through zero with an ε₂ under 2, or under 5 if that zero is sharp. The strongest peak of energy loss can lie far higher. Over 8 eV ε₁ often grazes zero, so the plasmon can be many eV wide, and another zero could have counted. Its energy hasn't been tested against measurement."], "values": {"unscreened_plasma_energy_of_free_electrons_eV": 1.94, "least_unscreened_plasma_energy_over_polarisations_eV": 1.71, "polarisation_of_plasmon_and_onset": "along a", "lowest_plasmon_eV": 12.47, "interband_onset_eV": null, "reflectance_percent": {"450 nm": 47, "550 nm": 49, "633 nm": 52, "650 nm": 53}, "permittivity_at_633_nm": {"ε1": 2.6, "ε2": 21}, "interband_ε2": {"0.5 eV": 30, "0.75 eV": 26, "1 eV": 25, "1.25 eV": 26, "1.5 eV": 28, "2 eV": 20, "3 eV": 13, "5 eV": 11}, "colour_CIELAB": {"L*": 76, "a*": 1, "b*": 2, "C*": 2}, "sunlight_absorbed_by_an_opaque_piece_percent": 48, "daylight_through_a_10_nm_film_percent": 25, "width_of_hyperbolic_range_eV": 0.0, "absorption_of_a_small_sphere_in_water_um2_per_um3": {"400 to 700 nm": 14, "700 to 1350 nm": 3.7}, "mean_interband_ε2_from_800_to_2500_nm": 27}, "structure": {"origin_choice": 2, "cell": {"a": 4.822, "b": 5.976, "c": 4.91}, "sites": [["Sc", "2a", 0.25, 0.25, 0.2052], ["Pd", "4e", 0.25, 0.0031, 0.686], ["Sb", "2b", 0.25, 0.75, 0.207]], "relaxed_in": "r²SCAN", "starting_structure": "a calculated one from the Alexandria database"}, "ground_state": {"method": "r²SCAN", "program": "dft", "energy_above_hull_meV_per_atom": 78, "magnetic_order": "none"}, "notes_on_the_results": {"notes": ["The free electrons' plasma energy is 1.94 eV (2.2 along a, 1.9 along b and 1.7 along c). The plasmon is given for light polarised along a, where the crystal conducts best. That polarisation's ε₁ first rises through zero at 0.34 eV, but with an ε₂ of 39 that is too damped to count as a plasmon. The lowest zero that is sharp, or has little loss, is the plasmon at 12.47 eV.", "Up to 8 eV, the mean ε₂ of the transitions between bands has a local peak of 29 at 1.6 eV. For light polarised along a, the ε₂ of the transitions between bands is already over 1 at 0.3 eV, the lowest energy that is looked at, so no onset is given. A clear window, in which it stays under 1 just above the plasmon, is looked for only where the plasmon lies under 5 eV.", "At 633 nm, by axis, ε is 2.9 + 21i along a, 6.8 + 18i along b and −2.0 + 22i along c. Depending on the polarisation, it reflects 52% along a, 48% along b and 57% along c, a contrast of 9 points.", "The absorption of a small sphere of it in water has no strong, clear peak between 0.5 and 5 eV, but rises to 47 μm² per μm³ by 5 eV. The sphere's plasmon needs ε₁ near −3.5 and a small ε₂.", "From 1.70 eV to 2.36 eV, ε₁ is negative for one polarisation and positive for another, and that is the widest of several such stretches. But to count as hyperbolic it has to be larger in size than ε₂ in both, and no such range is 0.05 eV wide. Within that stretch it comes nearest at 1.88 eV, where ε is 3.0 + 22i along a, 7.4 + 20i along b and −2.5 + 25i along c."]}, "run_times": {"this_property": ["r²SCAN single point with independent-particle optics (8 atoms, 480 k-points, 240-point k-mesh for the optics, 136 bands, k·p interpolation between the k-points): 78 s on 4 vCPUs (AMD EPYC)."]}}